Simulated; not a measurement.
{"formula": "C2H6OSe", "space_group": "P-1", "property": "band gap", "method": {"name": "HSE06, without phonons or spin–orbit coupling, but for the values that name the coupling", "program": "dft", "known_error": "In our tests on crystals of molecules or rare-gas atoms, HSE06's gap was 2 to 4.6 eV narrower than our G₀W₀'s and 3.8 narrower than one measured band gap, though 0.3 above one edge of absorption."}, "notes": ["HSE06's band edges were sought on its k-mesh, at points where the ground state's bands lie at or near their edges, and where its own levels pointed to a narrower gap. So a place that symmetry doesn't fix is usually taken from those bands, and is only rough.", "Coordinates of k are in the reciprocal axes of the conventional cell."], "values": {"band_gap_eV": 5.15, "gap_type": "indirect", "valence_top_at": "near k = (−0.14, 0.33, 0.07)", "conduction_bottom_at": "zone-boundary point k = (0.5, −0.5, 0)", "least_direct_gap_eV": 5.22, "least_direct_gap_at": "zone-boundary point k = (0.5, −0.5, 0)", "band_gap_with_spin_orbit_eV": 5.15}, "structure": {"cell": {"a": 4.934, "b": 5.914, "c": 6.817, "alpha": 107.62, "beta": 89.86, "gamma": 95.22}, "sites": [["C", "2i", 0.189, 0.2569, 0.0083], ["C", "2i", 0.2034, 0.3532, 0.6196], ["H", "2i", -0.032, 0.2562, 0.0056], ["H", "2i", -0.0147, 0.3667, 0.6348], ["H", "2i", 0.2556, 0.1501, 0.1015], ["H", "2i", 0.2605, 0.2989, 0.4591], ["H", "2i", 0.3231, 0.5151, 0.7097], ["H", "2i", 0.2875, 0.4384, 0.0573], ["O", "2i", 0.3714, 0.8727, 0.2581], ["Se", "2i", 0.2864, 0.0971, 0.7267]], "relaxed_in": "r²SCAN+rVV10", "starting_structure": "a measured one from the Crystallography Open Database"}, "ground_state": {"method": "r²SCAN+rVV10", "program": "dft", "energy_above_hull_meV_per_atom": 243, "band_gap_eV": 4.08, "magnetic_order": "none"}, "notes_on_the_results": {"notes": ["Spin–orbit coupling doesn't change the gap in r²SCAN on this structure, and so is taken not to change HSE06's.", "The remaining notes are on the crystal's structure and ground state.", "Its volume ends 6% smaller than in the measured structure from which it began. The calculation leaves out thermal and zero-point expansion."]}, "run_times": {"this_property": ["HSE06 single point with band energies (20 atoms, 36 k-points, bands at 8 k-points): 21 s on 16 vCPUs (Intel Xeon).", "r²SCAN single point (20 atoms, 48 k-points): 17 s on 4 vCPUs (Intel Xeon).", "r²SCAN single point (20 atoms, 240 k-points): 18 s on 16 vCPUs (Intel Xeon).", "r²SCAN single point with band energies, 2 runs (20 atoms, 48 k-points): 8 s (bands at 52 k-points) and 14 s (bands at 197 k-points) on 16 vCPUs (Intel Xeon).", "r²SCAN single point with band energies (20 atoms, 48 k-points, bands at 15 k-points): 13 s on 4 vCPUs (Intel Xeon).", "r²SCAN+SOC single point with band energies (20 atoms, 48 k-points, with a search for the band edges over many further k-points): 13 s on 16 vCPUs (Intel Xeon).", "Together these used 22 vCPU-minutes.", "Of these, the runs added for a study of the band edges with spin–orbit coupling (methods run: r²SCAN, r²SCAN+SOC) used 16 vCPU-minutes.", "A calculation may also rest on runs that weren't added for it."]}}